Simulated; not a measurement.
{"formula": "RbTeSe", "space_group": "C2", "property": "relaxed structure and formation energy", "method": {"name": "r²SCAN+rVV10", "program": "dft"}, "notes": ["The values with spin–orbit coupling rest on a further run, with no atom moved. All the others leave it out.", "The hull is built from a list of measured and predicted phases of these elements, in the same method. Most of those were relaxed by a learned potential and then loosely by DFT, which in a few left the potential's cell as it was.", "A label such as Rb1 counts that element's sites, in the structure's order.", "The formation energy is relative to bcc Rb, trigonal Te and trigonal Se.", "Without spin–orbit coupling, a narrow gap in r²SCAN+rVV10 of a compound of Sb, Te, Hg or Tl can be too wide as well as too narrow."], "values": {"formation_energy_eV_per_atom": -0.754, "energy_above_hull_meV_per_atom": 73, "cohesive_energy_eV_per_atom": 2.77, "band_gap_eV": 0.77, "gap_is_direct": false, "least_direct_gap_eV": 0.87, "density_g_per_cm3": 4.18, "volume_Å3_per_atom": 38.65, "magnetic_order": "none", "formation_energy_with_spin_orbit_eV_per_atom": -0.753, "band_gap_with_spin_orbit_eV": 0.73, "least_direct_gap_with_spin_orbit_eV": 0.83, "dimensions_of_bonding": 3, "is_polar": true, "nearest_neighbours_Å": {"Te–Se": 2.55, "Rb–Se": 3.46}, "neighbours": {"Rb1": "4 Se (2 at 3.48 and 2 at 3.55 Å) and 2 Te at 3.84 Å [2 more Te at 4.21 Å]", "Rb2": "4 Se (2 at 3.46 and 2 at 3.47 Å) and 4 Te (2 at 3.79 and 2 at 3.88 Å)", "Te": "1 Se at 2.55 Å, 1 Te at 2.78 Å (Se–Te–Te 108°) and 3 Rb (1 at 3.79, 1 at 3.84 and 1 at 3.88 Å)", "Se": "1 Te at 2.55 Å and 4 Rb at 3.46 to 3.55 Å"}, "lowest_mixture_of_other_formulas": [{"formula": "Rb2TeSe2", "space_group": "Cmc2_1", "share_of_atoms": 0.833, "formation_energy_eV_per_atom": -0.992, "structure_is_from": "our own calculations"}, {"formula": "Te", "share_of_atoms": 0.167}], "energy_above_that_mixture_meV_per_atom": 73}, "structure": {"cell": {"a": 8.397, "b": 7.547, "c": 7.651, "beta": 106.96}, "sites": [["Rb", "2a", 0, 0, 0], ["Rb", "2b", 0, 0.157, 0.5], ["Te", "4c", 0.0613, 0.5259, 0.1898], ["Se", "4c", 0.2131, 0.7881, 0.7191]], "relaxed_in": "r²SCAN+rVV10", "before_relaxation": {"source": "a calculated one from the Alexandria database", "space_group": "P1", "cell": {"a": 5.621, "b": 5.623, "c": 8.624, "alpha": 98.34, "beta": 97.46, "gamma": 90.99}, "sites": [["Rb", "1a", 0, 0, 0], ["Rb", "1a", 0.0968, 0.8933, 0.498], ["Te", "1a", 0.549, 0.3878, 0.335], ["Te", "1a", 0.6054, 0.4518, 0.6642], ["Se", "1a", 0.0626, 0.4462, 0.7592], ["Se", "1a", 0.5473, 0.9287, 0.2377]]}}, "notes_on_the_results": {"notes": ["DFT reaches this structure both by itself and after a learned potential has taken the relaxation's first steps. No distortion of lower symmetry was looked for, except any that an order of spins or orbitals brings, so the crystal may be unstable against one.", "The crystal's relaxation began in space group P1 with 6 atoms in the primitive cell, and ended within 0.03 Å of the higher symmetry of space group C2.", "No other structure of this formula was found to lie lower.", "No moments survive from a start with parallel spins.", "The band gap is indirect, from the zone-boundary point k = (0, 0, 0.5) to the zone-boundary point k = (1, 0, −0.5). The least direct gap lies at the zone-boundary point k = (1, 0, −0.5). Here k is in the reciprocal axes of the conventional cell."], "on_the_method": {"known_error": "On compounds with a large volume per atom in our tests, it missed measured formation enthalpies by 0.06 eV per atom and volumes by 1.7% on average. Its competing phases and elements may have used any of our builds. Put on one zero, their energies agreed within 0.13 meV per atom in nine of ten, but about one magnetic run in fifty ended in another state."}}, "run_times": {"relaxation_and_ground_state": ["The learned potential PET-MAD, first guess at the structure, which DFT may not use (6 atoms): 14 s on 4 vCPUs (Intel Xeon).", "r²SCAN+rVV10 single point, 3 runs (6 atoms): from 28 s (64 k-points) to 32 s (40 k-points, spin-polarised) on 4 vCPUs (Intel Xeon), summing to 90 s.", "r²SCAN+rVV10 relaxation, 5 runs (6 atoms): from 14 s (48 k-points, 5 steps) to 77 s (196 k-points, 11 steps) on 16 vCPUs (Intel Xeon), summing to 3.3 min.", "r²SCAN+rVV10 single point with band energies, 2 runs (6 atoms, 120 k-points): 13 s (bands at 330 k-points) and 16 s (bands at 53 k-points) on 16 vCPUs (Intel Xeon).", "r²SCAN+rVV10+SOC single point with band energies (6 atoms, 64 k-points, bands at 13 k-points): 33 s on 16 vCPUs (Intel Xeon).", "r²SCAN+rVV10+SOC single point with band energies (6 atoms, 64 k-points, with a search for the band edges over many further k-points): 54 s on 4 vCPUs (Intel Xeon).", "Together these used 79 vCPU-minutes."]}}